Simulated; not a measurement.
{"formula": "Sr2P2S6", "space_group": "P2_1/c", "property": "core-level binding energy in X-ray photoemission", "of": {"line": "S 2p3/2"}, "method": {"name": "HSE06 without the valence electrons' spin–orbit coupling, with a core electron taken out of one atom in a supercell of 40 atoms, and the valence electrons relaxed (ΔSCF)", "program": "dft", "known_error": "In our tests without moments, this calculation in HSE06 missed 25 measured lines of B to Ti by 0.45 eV on average, mostly on the low side."}, "notes": ["The hole leaves the supercell charged. The DFT code adds 0.46 eV for its periodic images, with the electrons' permittivity of 4.5 to 4.6 that it gives in r²SCAN.", "Counted from the valence band's top, an energy tells as much of that top as of the atom's charge, and a spectrum that is counted from the Fermi level would lie higher.", "The sites of S are numbered as the structure lists them, and a value without a site is the mean over its atoms.", "The energies are the calculation's own, with no measured line to set their scale. In the supercell, the DFT code's search for a lower state of the electrons was off. Satellites, vibrations and surfaces are left out.", "The remaining notes are on the crystal's structure and ground state.", "The gap in r²SCAN is typically 20 to 30% too narrow, by our tests."], "structure": {"cell": {"a": 6.718, "b": 7.63, "c": 11.441, "beta": 124.26}, "sites": [["Sr", "4e", 0.2092, 0.1133, 0.2493], ["P", "4e", 0.1285, 0.6071, 0.0655], ["S", "4e", 0.0894, 0.2024, 0.9415], ["S", "4e", 0.2794, 0.688, 0.9633], ["S", "4e", 0.3602, 0.5037, 0.2588]], "relaxed_in": "r²SCAN", "starting_structure": "a calculated one from the Materials Project"}, "values": {"binding_energy_from_the_valence_band_top_eV": 160.16, "binding_energy_from_the_valence_band_top_by_site_eV": {"S1": 160.17, "S2": 160.18, "S3": 160.12}, "counted_from": "the valence band's top"}, "ground_state": {"method": "r²SCAN", "program": "dft", "energy_above_hull_meV_per_atom": 0, "magnetic_order": "none"}, "notes_on_the_results": {"notes": ["The same calculation in plain r²SCAN gives a mean of 162.63 eV. Part of that difference is the core's own, and alike in all of the element's crystals."]}, "run_times": {"this_property": ["HSE06 single point (20 atoms, 18 k-points): 2.8 min on 16 vCPUs (Intel Xeon).", "r²SCAN DFPT permittivity and Born charges with their ground state (20 atoms, 24 k-points, 192-point k-mesh for the field's response in a reduced basis): 96 s on 16 vCPUs (AMD EPYC).", "pydefect, image-charge correction: 2 s on 4 vCPUs (AMD EPYC).", "HSE06 ΔSCF core-level binding energy from a ground state and a spin-polarised core-hole run, 3 runs (40 atoms, 9 k-points): 8.8 to 9.8 min each on 32 vCPUs (AMD EPYC), summing to 28 min.", "r²SCAN single point (20 atoms, 18 k-points): 11 s on 4 vCPUs (Intel Xeon).", "r²SCAN ΔSCF core-level binding energy from a ground state and a spin-polarised core-hole run, 3 runs (40 atoms, 9 k-points): 36 to 65 s each on 16 vCPUs, summing to 2.6 min.", "Together these used 17 vCPU-hours."]}}